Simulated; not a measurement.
{"formula": "MgS", "space_group": "R3m", "property": "point defect", "of": {"defect": "Li on Mg's site", "site": ["Mg", "3a", 0, 0, 0]}, "method": {"name": "r²SCAN supercell at one k-point, searched from several starting structures in PBEsol, corrected for its size, and set against HSE06's band edges", "program": "VASP 6.6.1, with our DFT code for the band edges and the permittivity, and pydefect 0.10.1 for the correction", "known_error": "Twenty-four acceptors' levels were 0.26 eV from measured ones on average, and mostly too deep; formation energies were 0.5 eV off for Schottky and Frenkel pairs, nearly all in halides, and a like calculation of neutral oxygen vacancies was 0.8 eV off."}, "notes": ["Only the nearest neighbours are listed, so longer bonds may be left out.", "The remaining notes are on the crystal's structure and ground state.", "The gap in r²SCAN is typically 20 to 30% too narrow, by our tests."], "caution": "Some of these results are doubtful; see the notes after them.", "values": {"stable_charges": null, "transition_levels": null, "formation_energy_with_fermi_level_at_valence_band_top_eV": null, "formation_energy_with_fermi_level_in_mid_gap_eV": null}, "structure": {"cell": {"a": 4.019, "c": 29.198}, "sites": [["Mg", "3a", 0, 0, 0], ["Mg", "3a", 0, 0, 0.2217], ["Mg", "3a", 0, 0, 0.4442], ["S", "3a", 0, 0, 0.084], ["S", "3a", 0, 0, 0.306], ["S", "3a", 0, 0, 0.5282]], "relaxed_in": "r²SCAN", "starting_structure": "a calculated one from the Alexandria database"}, "ground_state": {"method": "r²SCAN", "program": "our DFT code", "energy_above_hull_meV_per_atom": 26, "magnetic_order": "none"}, "notes_on_the_results": {"notes": ["Charges from +1 to −1 were calculated, in a supercell of 48 atoms whose images lie 10.6 Å apart. There, at one mean-value k-point, away from Γ, VASP relaxed eleven defect structures with PBEsol, and then, with r²SCAN, the best at each charge that the defect held. A relaxation stops, often at its first step in the second functional, once it is predicted to gain under 4 meV more in the first or 8 meV in the second, and that gain is counted. One that runs out of steps may have up to 50 meV left. The size correction (after Kumagai and Oba) uses a static permittivity of 6.2 to 6.5 by axis. Of three sites it is on the one that is lowest at a charge of −1, by 0.01 and 0.02 eV in PBEsol. Its other charges were started only there, and on another site its levels may differ.", "The band edges are HSE06's, by our DFT code, 4.5 eV apart. Aligned by the mean electrostatic potential, HSE06's valence-band top lies 0.44 eV below r²SCAN's, and its conduction-band bottom 0.04 eV below r²SCAN's, whose gap is 4.13 eV with the supercell's settings. Unless it is said below, a deep level stays put while those edges move, so its depth changes by that edge's shift.", "The defect's levels aren't settled, since at a charge of +1 the whole cell rearranged. Started from the same rearrangement, the perfect supercell gains nothing that matters in PBEsol, so the rearrangement is the defect's own, and reaches too far for this cell.", "The study goes on without counting those runs of the defect, so none of the numbers below is settled. As the Fermi level rises through the gap, the defect's charge goes from 0 to −1. (0/−1) lies 1.43 eV above the valence-band top and 3.10 eV below the conduction-band bottom: its hole traps itself on a single S (one with 1 Li and 3 Mg neighbours). That comes from the closed shell's own orbital, counted from the band edge, which avoids the self-interaction that spreads such a carrier. This level moves with that edge, so HSE06's shift is no part of its depth.", "At a charge of −1, it has 4 S at 2.44 Å, where Mg had 4 S at 2.45 Å. At a charge of 0 the defect has the trapped hole. 81% of its orbital is on one S. The S's 3 bonds to Mg, of 2.41 Å, lengthen by 0.10 Å, and its bond to Li, of 2.45 Å, lengthens by 0.76 Å. The S moves 0.43 Å relative to those neighbours.", "Formation energy, not settled: 0.29 eV with the Fermi level in mid-gap (1.12 eV at the valence-band top and −1.98 eV at the conduction-band bottom), under the conditions of growth that favour the defect most, with chemical potentials, counted from the elements at 0 K, of −2.25 eV for Li and −3.26 eV for Mg, in equilibrium with solid MgS₂ (structure by analogy) and solid Li₂S from the Materials Project. Where the energy is below zero, the defect would form until it had moved the Fermi level.", "At a charge of 0 the defect can capture an electron from the conduction-band bottom, which frees 3.10 eV. Its luminescence isn't settled, since its levels aren't, so these numbers are only for information. The atoms then move, by 3.1 amu^½ Å in mass-weighted distance, and give 0.90 eV to phonons, so the emission peaks at 2.20 eV. Of that relaxation, 0.20 eV is the correction for the cell's size, mostly for the ions' polarisation beyond it. The motion and its forces are only those within the cell. By the forces that set off that motion, the phonons' mean energy is 31 meV, and so the Huang–Rhys factor is 29. That makes the band 0.40 eV wide at half its height in the cold, and 0.54 eV at 300 K. The two states' parabolas cross 1.3 eV up, which is the classical barrier to capture without light. Any error in HSE06's gap passes into these energies.", "At a charge of +1 at least one starting structure didn't settle, or rearranged the whole cell, and is left out.", "These further numbers aren't settled. A state at a charge of +1 isn't counted, since the whole cell rearranged. If it is counted, then by r²SCAN's own states, at +1, 0 and −1, without the trapped one, (+1/0) lies 0.78 eV above the valence-band top.", "The remaining notes are on the crystal's structure and ground state.", "The crystal lies 26 meV per atom above another structure of this formula, a measured one (COD 9008672) in space group Fm-3m."]}, "run_times": {"this_property": ["Our DFT code, r²SCAN single point (6 atoms, 100 k-points): 4 s on 4 vCPUs (AMD EPYC).", "Our DFT code, HSE06 single point with band energies (6 atoms, 49 k-points, bands at 1 k-point): 17 s on 16 vCPUs (AMD EPYC).", "Our DFT code, r²SCAN single point with band energies (6 atoms, 147 k-points, bands at 4 k-points): 5 s on 4 vCPUs (AMD EPYC).", "Our DFT code, r²SCAN DFPT Γ-point phonons, permittivity and Born charges with their ground state (6 atoms, 100 k-points, further k-points of its own for the field's response): 11 s on 16 vCPUs (AMD EPYC).", "pydefect, finite-size charge corrections, 16 runs: 2 to 3 s each on 4 vCPUs, summing to 37 s.", "Its runs, timed or not, include those on the perfect crystal, and any on an element, but not those behind its hull of competing phases."]}}